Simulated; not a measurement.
{"formula": "Sr4SnTe5", "space_group": "I4/mmm", "property": "effective masses", "method": {"name": "r²SCAN+rVV10 without spin–orbit coupling or phonons, as the bare bands' conductivity masses, averaged over each edge's carriers at 300 K", "program": "The DFT code and BoltzTraP2 26.3.1", "known_error": "In our tests against HSE06 with spin–orbit coupling, r²SCAN's mean masses were 8% off for the electrons of 12 semiconductors and 13% off for the holes of nine, which were mostly too light."}, "notes": ["A carrier's mass is the harmonic mean over directions.", "The distance to the next band is the least at one k-point, among the states within 0.1 eV of the edge.", "Spin–orbit coupling on its heavy atoms can change the masses markedly.", "Values are capped at 50 mₑ. A heavier mass is only rough, and the interpolation's noise can make it far too light.", "Coordinates of k are in the reciprocal axes of the conventional cell.", "The remaining notes are on the crystal's structure and ground state.", "Without spin–orbit coupling, a narrow gap in r²SCAN+rVV10 of a compound of Sb, Te, Hg or Tl can be too wide as well as too narrow.", "With spin–orbit coupling a gap in r²SCAN+rVV10 is usually too narrow, so it needn't be nearer the real one than the gap without."], "values": {"electron_mass_mₑ": 0.21, "electron_masses_by_direction_mₑ": {"in the ab plane": 0.14, "along c": "over 50"}, "electron_density_of_states_mass_mₑ": 0.78, "effective_density_of_conduction_states_at_300_K_per_cm3": 1.7e+19, "conduction_bottom_at": "zone-boundary point k = (0.5, 0, 0.5)", "distance_to_the_next_conduction_band_eV": 0.2, "hole_mass_mₑ": 0.17, "hole_masses_by_direction_mₑ": {"in the ab plane": 0.11, "along c": "over 50"}, "hole_density_of_states_mass_mₑ": 0.7, "effective_density_of_valence_states_at_300_K_per_cm3": 1.5e+19, "valence_top_at": "zone-boundary point k = (0.5, 0, 0.5)", "distance_to_the_next_valence_band_eV": 1.07}, "structure": {"cell": {"a": 4.669, "c": 33.121}, "sites": [["Sr", "4e", 0, 0, 0.1994], ["Sr", "4e", 0, 0, 0.4011], ["Sn", "2a", 0, 0, 0], ["Te", "2b", 0, 0, 0.5], ["Te", "4e", 0, 0, 0.0978], ["Te", "4e", 0, 0, 0.3002]], "relaxed_in": "r²SCAN+rVV10", "starting_structure": "a calculated one from the Alexandria database"}, "ground_state": {"method": "r²SCAN+rVV10", "program": "dft", "energy_above_hull_meV_per_atom": 20, "magnetic_order": "none"}, "notes_on_the_results": {"notes": ["Electrons, whose edge lies at the zone-boundary point k = (0.5, 0, 0.5): 0.14 mₑ in the ab plane and 1600 along c, with a harmonic mean of 0.21. Their density-of-states mass, with all bands and valleys, is 0.78 mₑ. At the edge's own wavevector, the next band lies 0.24 eV higher. Among the states within 0.1 eV of the edge, that vertical distance falls to about 0.20 eV.", "Holes, whose edge lies at the zone-boundary point k = (0.5, 0, 0.5): 0.11 mₑ in the ab plane and 3800 along c, with a harmonic mean of 0.17. Their density-of-states mass, with all bands and valleys, is 0.70 mₑ. At the edge's own wavevector, the next band lies 1.15 eV lower. Among the states within 0.1 eV of the edge, that vertical distance falls to about 1.07 eV."]}, "run_times": {"this_property": ["r²SCAN+rVV10 single point with band energies, 2 runs (10 atoms, 25 k-points): 12 s (bands at 2 k-points) and 24 s (bands at 30 k-points) on 4 vCPUs (AMD EPYC).", "r²SCAN+rVV10 single point with band energies, 5 runs (10 atoms, 25 k-points): from 12 s (bands at 259 k-points) to 26 s (bands at 320 k-points) on 16 vCPUs (AMD EPYC), summing to 88 s.", "BoltzTraP2, band interpolation and Boltzmann transport (10 atoms, 3 bands, 611 irreducible k-points): 31 s on 4 vCPUs (AMD EPYC).", "Together these used 28 vCPU-minutes."]}}